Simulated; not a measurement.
{"formula": "Ca2CuO3", "space_group": "Immm", "property": "infrared spectrum", "method": {"name": "PBEsol+U (U = 7 eV on Cu), from the harmonic vibrations at Γ and the Born charges", "program": "dft", "known_error": "In our tests of r²SCAN on 200 measured infrared and Raman lines of 41 crystals, half of the frequencies were within 1.6% and nine in ten within 7%, soft ones worst, but no intensity was compared with a measurement; none of those tests was in PBEsol+U."}, "notes": ["By symmetry, the optical modes are 2Ag + 2B2g + 2B3g, seen in Raman spectra alone; and 3B1u + 3B2u + 3B3u, seen in infrared spectra alone.", "The magnetic order has less symmetry than the atoms, and the modes are averaged over its domains, so any splitting that it causes is left out.", "The lines are at their harmonic, transverse frequencies. Stability away from Γ wasn't calculated. Only some are described one by one, mostly the strongest. Intensities are areas, averaged over directions and for a mole of the formula as it's written. A relative one has the largest as 100. Brackets give the direction of the field that is absorbed. Only the main shares of the kinetic energy are given. A line with no motion named may still stretch bonds.", "The remaining notes are on the crystal's structure and ground state.", "r²SCAN can choose the wrong magnetic order, or give one to a crystal that really has none."], "caution": "The crystal's structure or ground state is in some doubt; see the notes after the results.", "structure": {"cell": {"a": 3.248, "b": 3.774, "c": 12.141}, "sites": [["Ca", "4i", 0, 0, 0.3504], ["Cu", "2a", 0, 0, 0], ["O", "2d", 0.5, 0, 0.5], ["O", "4i", 0, 0, 0.1604]], "relaxed_in": "r²SCAN", "starting_structure": "a measured one from the Crystallography Open Database"}, "values": {"infrared_active_lines": 9, "strongest_line_cm-1": 491, "its_intensity_km_per_mol": 822, "total_intensity_km_per_mol": 3641, "highest_polar_longitudinal_frequency_cm-1": 706, "lines": [{"frequency_cm-1": 157, "symmetry": "B3u (∥ a)", "relative_intensity": 28, "raman_active": false, "kinetic_energy": "O 63%, Ca 25%"}, {"frequency_cm-1": 196, "symmetry": "B2u (∥ b)", "relative_intensity": 43, "raman_active": false, "kinetic_energy": "Ca 58%, Cu 29%"}, {"frequency_cm-1": 265, "symmetry": "B1u (∥ c)", "relative_intensity": 28, "raman_active": false, "kinetic_energy": "Ca 54%, Cu 41%"}, {"frequency_cm-1": 273, "symmetry": "B3u (∥ a)", "relative_intensity": 73, "raman_active": false, "kinetic_energy": "O 79%"}, {"frequency_cm-1": 311, "symmetry": "B2u (∥ b)", "relative_intensity": 58, "raman_active": false, "kinetic_energy": "O 77%, Cu 22%"}, {"frequency_cm-1": 369, "symmetry": "B1u (∥ c)", "relative_intensity": 43, "raman_active": false, "kinetic_energy": "O 82%, Cu 16%"}, {"frequency_cm-1": 491, "symmetry": "B1u (∥ c)", "relative_intensity": 100, "raman_active": false, "kinetic_energy": "O 88%", "motion": "stretches Cu–O"}, {"frequency_cm-1": 670, "symmetry": "B2u (∥ b)", "relative_intensity": 70, "raman_active": false, "kinetic_energy": "O 85%, Cu 15%", "motion": "stretches Cu–O"}], "all_absorbing_lines_cm-1": [157, 179, 196, 265, 273, 311, 369, 491, 670], "their_relative_intensities": [28, 0, 43, 28, 73, 58, 43, 100, 70]}, "ground_state": {"method": "r²SCAN", "program": "dft", "energy_above_hull_meV_per_atom": 0, "magnetic_order": "antiferromagnetic"}, "notes_on_the_results": {"notes": ["Perturbation theory here doesn't take r²SCAN with spin, so the crystal was relaxed again in PBEsol+U, with a U of 7 eV on Cu. These results are for that crystal, and the structure that is given is the one from which it began. The new cell is 1.0% smaller, and its gap on the k-mesh is 1.34 eV.", "The Born charges, as means over directions and each element's atoms, are 2.43 for Ca, 1.49 for Cu and −2.12 for O.", "The remaining notes are on the crystal's structure and ground state.", "Without a U, the gap in r²SCAN of a compound with moments on an open d shell can be several times too narrow."]}, "run_times": {"this_property": ["PBEsol+U single point, 4 runs (12 atoms, spin-polarised): from 7 s to 25 s (both of those: 60 k-points) on 4 vCPUs, summing to 52 s.", "PBEsol+U single point (12 atoms, 288 k-points, spin-polarised): 18 s on 16 vCPUs (AMD EPYC).", "PBEsol+U search for the lowest filling of the orbitals, 2 runs (12 atoms, 20 k-points, spin-polarised, light settings): 2 to 3 s each on 4 vCPUs (AMD EPYC).", "PBEsol+U relaxation (12 atoms, 60 k-points, spin-polarised, 6 steps): 87 s on 4 vCPUs (Intel Xeon).", "PBEsol+U single point with band energies, 3 runs (12 atoms, 288 k-points, spin-polarised): from 6 s (bands at 9 k-points) to 38 s (bands at 151 k-points) on 16 vCPUs, summing to 51 s.", "PBEsol+U DFPT Γ-point phonons, permittivity and Born charges with their ground state (12 atoms, 108 k-points, 432-point k-mesh for the field's response in a reduced basis, spin-polarised): 4.0 min on 16 vCPUs (AMD EPYC).", "Together these used 91 vCPU-minutes."]}}